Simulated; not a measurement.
{"formula": "HfZr2S6", "space_group": "C2/m", "property": "lattice thermal conductivity", "of": {"temperature_K": 300}, "method": {"name": "the phonons' Boltzmann equation with three-phonon, four-phonon and isotope scattering, and wave-like tunnelling between branches, on forces from r²SCAN+rVV10", "program": "The DFT code, phono3py 4.13 and FourPhonon 1.3, with our own scripts for the force constants", "known_error": "In our test of r²SCAN+rVV10 near 300 K on 14 crystals of layers or chains, and none of molecules, it was typically a factor of 1.4 from the measured value, and mostly too high."}, "notes": ["Hf and Zr are ordered here on sites with like surroundings, over which a real sample may mix them at random. The conductivity is the ordered model's. Scattering by disorder is left out, so the disordered alloy's may be several times lower, above all where it mixes unlike masses.", "The conductivity is a mean over directions, for the perfect lattice as it is at 0 K, whether or not that survives to this temperature.", "The force constants were fitted to the forces in 158 randomly displaced supercells, with Born charges found by perturbation theory with r²SCAN.", "Across weak bonds the value is the least sure: in three layered crystals, other random supercells moved it by 11 to 24%, and the ratio of the best direction to the worst by up to 37%.", "The strongest bonds set the cubic forces' share, which says little of a loosely held atom.", "The carriers' medians are weighted by the heat that each mode carries, and that of the free path needn't be the product of the other two. These medians follow whichever modes still carry the heat, so more scattering can raise them.", "The carriers' speed along a direction is only its part that way, and the figures that name no direction are of the mean.", "Branches are counted from the lowest at each wavevector.", "The phonons' mesh has 1,050 wavevectors, and a listed mode's share of the heat is that of all its equivalent wavevectors together. The modes nearest Γ also stand for the longer waves that the mesh misses, so their shares, and those of the lowest frequencies, depend on the mesh.", "Tunnelling between branches is in the conductivity, and is left out of the shares of the heat and of the medians.", "An element's sites are numbered in the order in which the structure lists them.", "Wavevectors q are in the reciprocal axes of the conventional cell.", "The values leave out spin–orbit coupling.", "The remaining notes are on the crystal's structure and ground state.", "The gap in r²SCAN+rVV10 is typically 20 to 30% too narrow, by our tests."], "structure": {"cell": {"a": 13.339, "b": 3.659, "c": 8.639, "beta": 104.42}, "sites": [["Hf", "2a", 0, 0, 0], ["Zr", "4i", 0.3334, 0, 0.6676], ["S", "4i", 0.0283, 0, 0.3019], ["S", "4i", 0.3045, 0, 0.3626], ["S", "4i", 0.364, 0, 0.9728]], "relaxed_in": "r²SCAN+rVV10", "starting_structure": "a calculated one from the Alexandria database"}, "values": {"conductivity_W_per_m_K": 7.8, "conductivity_by_axis_W_per_m_K": {"a": 3.8, "b": 11, "c": 6.5}, "principal_conductivities_W_per_m_K": [1.8, 10, 11], "isotopically_pure_conductivity_W_per_m_K": 7.8, "conductivity_in_100_nm_grains_W_per_m_K": 4.0, "conductivity_by_axis_within_one_100_nm_grain_W_per_m_K": {"a": 1.9, "b": 6.4, "c": 3.0}, "frequency_below_which_heat_is_carried_in_100_nm_grains_cm-1": {"50%": 63, "90%": 156}, "percent_of_heat_by_the_lowest_three_branches_in_100_nm_grains": 48, "lattice_thermal_diffusivity_mm2_per_s": 4.7, "isochoric_heat_capacity_MJ_per_m3_K": 1.65, "heat_carriers": {"median_free_path_nm": 94, "median_speed_km_per_s": 3.2, "median_lifetime_ps": 37, "percent_of_heat_capacity_that_carries_half_the_heat": 0.81}, "heat_carriers_along_the_best_direction": {"median_speed_km_per_s": 2.7, "median_lifetime_ps": 19, "percent_of_heat_capacity_that_carries_half_the_heat": 0.78}, "heat_carriers_along_the_worst_direction": {"median_speed_km_per_s": 1.6, "median_lifetime_ps": 44, "percent_of_heat_capacity_that_carries_half_the_heat": 0.24}, "frequency_below_which_heat_is_carried_cm-1": {"50%": 40, "90%": 131}, "percent_of_heat_by_frequency_cm-1": {"0 to 20": 10, "20 to 40": 41, "40 to 60": 18, "60 to 80": 6, "80 to 100": 5, "100 to 120": 5, "120 to 140": 5, "140 to 160": 3, "160 to 180": 1, "over 180": 4}, "percent_of_heat_by_branch": {"1": 19, "2": 23, "3": 27, "4": 4, "5": 5, "6": 8, "7 to 27": 13}, "modes_that_carry_the_most_heat": [{"branch": 3, "at": "q = (1/5, 0, 0)", "equivalent_wavevectors": 2, "frequency_cm-1": 20, "speed_km_per_s": 5.3, "lifetime_ps": 270, "percent_of_heat": 6.3}, {"branch": 3, "at": "q = (1/5, 1/15, −1/7)", "equivalent_wavevectors": 4, "frequency_cm-1": 35, "speed_km_per_s": 5.1, "lifetime_ps": 70, "percent_of_heat": 2.9}, {"branch": 3, "at": "q = (0, 1/15, 0)", "equivalent_wavevectors": 2, "frequency_cm-1": 33, "speed_km_per_s": 5.4, "lifetime_ps": 86, "percent_of_heat": 2.6}, {"branch": 3, "at": "q = (0, 0, 1/7)", "equivalent_wavevectors": 2, "frequency_cm-1": 29, "speed_km_per_s": 5.5, "lifetime_ps": 84, "percent_of_heat": 2.3}, {"branch": 2, "at": "q = (0, 0, 1/7)", "equivalent_wavevectors": 2, "frequency_cm-1": 18, "speed_km_per_s": 3.4, "lifetime_ps": 210, "percent_of_heat": 2.1}, {"branch": 2, "at": "q = (1/5, 1/15, 0)", "equivalent_wavevectors": 4, "frequency_cm-1": 24, "speed_km_per_s": 3.3, "lifetime_ps": 110, "percent_of_heat": 2.0}, {"branch": 3, "at": "q = (1/5, 1/15, 0)", "equivalent_wavevectors": 4, "frequency_cm-1": 40, "speed_km_per_s": 5.2, "lifetime_ps": 45, "percent_of_heat": 2.0}, {"branch": 2, "at": "q = (1/5, 0, −1/7)", "equivalent_wavevectors": 2, "frequency_cm-1": 13, "speed_km_per_s": 3.5, "lifetime_ps": 160, "percent_of_heat": 1.8}], "heat_capacity_weighted_anharmonic_linewidth_percent_of_frequency": 3.9, "cubic_forces_at_classical_thermal_displacements_percent_of_harmonic": 17, "four_phonon_percent_of_heat_carrying_phonons_scattering": 7, "tunnelling_percent_of_conductivity": 2}, "ground_state": {"method": "r²SCAN+rVV10", "program": "dft", "energy_above_hull_meV_per_atom": 1, "magnetic_order": "none"}, "notes_on_the_results": {"notes": ["The direction of the lowest principal value lies 28° from a.", "The conductivity would be 7% higher without four-phonon scattering, and 1% lower in the relaxation-time approximation.", "Our own correction for the longest sound waves, which phono3py's mesh samples poorly, gives 13% of the conductivity.", "The grains' walls are taken to scatter every phonon. The conductivity in grains includes 0.17 W/(m K) of tunnelling, which was calculated again with the walls' scattering added to the modes' widths. The values by axis within one grain include tunnelling.", "By the fitted force constants, the lowest optical mode at Γ is 60 cm⁻¹, with 47% of its kinetic energy on Hf, 30% on Zr and 23% on S (10% on S2); and the lowest mode of the waves that double the cell, at q = (1, 0, 1/2), is 26 cm⁻¹, with 34% of its kinetic energy on Hf, 34% on Zr and 32% on S (11% on S3 and 10% on S1). Under 40 cm⁻¹ the fit can be off by tens of cm⁻¹, and can hide a weak instability. A mode can be low because its atoms are heavy, so these shares needn't show which atom is held most loosely.", "A separate calculation of its harmonic spectrum, by frozen waves, found no imaginary mode at its own wavevectors."]}, "run_times": {"this_property": ["Drawing of randomly displaced supercells: 1 s on 4 vCPUs (AMD EPYC).", "r²SCAN+rVV10 single point, 132 runs: from 6 s (27 atoms, 12 k-points) to 34 s (45 atoms, 24 k-points) on 16 vCPUs, summing to 24 min.", "r²SCAN+rVV10 single point, 30 runs (27 atoms): from 9 s (2×2×2 k-mesh) to 20 s (10 k-points) on 4 vCPUs (AMD EPYC), summing to 8.1 min.", "r²SCAN DFPT permittivity and Born charges with their ground state (9 atoms, 120 k-points, further k-points of its own for the field's response): 29 s on 16 vCPUs (AMD EPYC).", "phono3py and FourPhonon, phonon Boltzmann transport with three-phonon scattering and randomly sampled four-phonon processes, after a fit of force constants to given forces (9 atoms, 1,050 three-phonon q-points): 5.1 min on 16 vCPUs (Intel Xeon).", "Together these used 8.4 vCPU-hours."]}}